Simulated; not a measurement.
{"material": "amorphous SiO₂/largely crystalline HfO₂ with an oxide layer of 75% Eu and 25% U", "family": "dipole layers between amorphous silica and largely crystalline hafnia", "design": {"dopant": "Eu", "codopant": "U", "share": 25}, "added_cations_1e14_per_cm2": {"Eu": 5.44, "U": 1.81}, "method": "Learned potentials made this structure. NEP89 quenched the two films, and PET-MAD relaxed them, and then, with every mass set to 25 u, melted the middle of the stack at 5000 K, held it at 3200 K for 4.5 ps, cooled it to 1400 K in 9 ps and then to 100 K, and relaxed it. r²SCAN in VASP at 420 eV (PAW, Γ point, dipole correction) then relaxed it for up to 12 steps, towards 0.12 eV/Å. Atoms tagged 0 stayed where the potentials put them, and those tagged 2 moved as one body. A threshold shift is the vacuum step of a blank, which is the same stack with a layer of HfO₂, less this stack's. The learned potential is poor for open 4f shells, so it melted Y in place of Eu, and only the DFT relaxation tells the two apart. There Eu is trivalent, with its 4f electrons held in the core, so their levels are left out of the gap. Our DFT code has no PAW file of Eu, Gd or Yb with 4f in the core, so VASP calculated these cells. The undoped ones are our DFT code's.", "check_against_measurements": "This method missed its check: for six elements, differences between mean shifts were 0.32 V off, where 0.25 was allowed and predicting no change gives 0.44. That supports a large change's direction, and not its size. The other quantities are unchecked. No measured shift was compared for Eu. No measured shift was compared for U.", "limits": "There is no silicon channel, gate metal or fixed charge, and the layer was put at the interface by hand. The potentials have no explicit long-range electrostatics. PET-MAD's energies favour large dipoles more than r²SCAN's do, so it probably exaggerates differences between layers. The slab's free faces can set its gap. The melt's height is fixed by an assumed volume for each oxide, which the added thickness mostly repeats.", "note": "This is one small glass. Its step scatters from glass to glass by 0.6 to 1.2 V, depending on the layer, so only the mean of many is a prediction. A state's shares are of its weight inside VASP's PAW spheres, and another division would give other shares.", "zero_of_the_shifts": "The blank only adds HfO₂ to HfO₂, which should shift nothing, yet its vacuum step lies 0.26 ± 0.05 V from that of the stack with no layer, for an unknown cause. So the zero of these shifts is unsure by about that much, and those from the blank were mostly more negative than the measured ones.", "threshold_shift_of_all_cells_V": {"mean": -0.337, "standard_error": 0.071, "cells": 123, "mean_from_the_stack_with_no_layer": -0.099}, "r2SCAN": {"vacuum_step_hafnia_less_silica_eV": -1.683, "slab_gap_eV": 1.361, "highest_filled_state_shares": {"O": 0.88, "Si": 0.0, "Hf": 0.02, "U": 0.01, "Eu": 0.09}, "lowest_empty_state_shares": {"O": 0.01, "Si": 0.0, "Hf": 0.0, "U": 0.98, "Eu": 0.0}, "threshold_shift_V": -0.093, "largest_force_left_eV_per_angstrom": 0.154, "dopants": {"Eu": {"effective_coordination_number": 5.79, "oxygen_bond_angstrom": 2.311, "share_of_its_oxygens_on_Si": 0.34, "share_of_its_oxygens_on_Hf": 0.72}, "U": {"effective_coordination_number": 5.82, "oxygen_bond_angstrom": 2.09, "share_of_its_oxygens_on_Si": 0.33, "share_of_its_oxygens_on_Hf": 0.58}}, "Si_O_Si_bridges": 41, "oxygens_on_one_Si": 14, "O_O_bonds": 0}, "structure_from_the_learned_potentials": {"cell_angstrom": [10.5, 10.5, 30.0], "elements": "O O Si O Si Si Si O O O O Si O O O O O O O Si O Si O Si O Si Si O O Si O Si O O O O O Si O O Si O Si Si O O Si O O O O Si Si O O O Si O Si O O O O O O O O Si O Si Si O O O O O Hf O O Hf Hf Hf O O Hf O O O O O Hf O O Hf Hf Hf Hf O O O O O Hf O Hf O O O Hf O O O O O O O Hf Hf Hf Hf Hf O Hf Hf O O O O O O Hf O O Hf O O O Hf O O Hf O O O O O O O U O O O O O Eu O Eu Eu Eu O O Eu O O O U Eu", "tags": "10101110010010010110101010010010010000111011101000000100111001110110001011212111111121122221121212111121122121122222111111212111111121111221111111111111111111111111111", "positions_angstrom": [[3.537, 1.376, 10.009], [4.858, 1.587, 7.577], [5.21, 7.127, 9.37], [4.294, 5.002, 6.656], [9.678, 4.889, 12.157], [10.23, 2.19, 13.324], [6.065, 9.518, 16.143], [9.667, 4.363, 6.06], [8.791, 8.791, 8.203], [8.375, 4.732, 13.094], [9.619, 6.216, 7.723], [8.195, 3.984, 6.681], [4.672, 6.644, 10.83], [8.882, 0.385, 5.109], [7.023, 5.058, 6.325], [9.565, 4.493, 10.589], [2.601, 3.229, 5.844], [1.174, 1.809, 13.952], [7.981, 2.418, 10.518], [2.325, 1.642, 5.945], [2.706, 9.636, 18.139], [7.65, 1.052, 5.955], [3.73, 0.475, 12.624], [9.894, 7.629, 8.46], [5.373, 2.392, 11.708], [5.708, 5.776, 6.912], [1.197, 8.036, 6.184], [0.16, 3.714, 12.799], [0.794, 8.129, 7.781], [0.125, 5.529, 6.63], [6.243, 8.379, 9.669], [8.999, 10.402, 8.209], [2.305, 1.253, 7.548], [8.038, 7.681, 18.082], [0.942, 1.291, 5.202], [7.701, 0.554, 7.507], [5.988, 5.991, 8.5], [3.509, 1.893, 8.455], [7.408, 10.434, 11.172], [8.152, 7.931, 11.511], [4.952, 7.316, 12.304], [0.524, 9.231, 5.331], [6.926, 8.899, 11.077], [3.944, 1.769, 11.566], [10.243, 6.405, 12.332], [8.339, 3.732, 8.278], [3.855, 0.329, 14.267], [3.242, 3.494, 8.464], [4.696, 9.592, 7.021], [5.389, 7.23, 6.251], [7.774, 2.646, 5.902], [4.857, 0.524, 6.32], [4.173, 8.086, 6.928], [7.016, 4.791, 10.469], [3.883, 7.493, 8.422], [3.593, 0.827, 5.336], [8.187, 3.915, 9.886], [9.939, 9.665, 19.651], [9.763, 7.742, 11.482], [1.544, 5.079, 7.29], [6.196, 0.616, 5.421], [9.604, 1.245, 12.185], [3.62, 7.557, 13.161], [10.168, 7.351, 9.983], [0.556, 6.672, 5.563], [9.416, 0.413, 9.671], [2.53, 10.032, 14.751], [10.387, 0.167, 5.689], [2.803, 8.039, 6.068], [2.924, 4.26, 7.059], [8.597, 1.007, 10.925], [10.269, 0.291, 7.299], [4.948, 2.779, 21.675], [8.424, 1.073, 22.132], [6.038, 4.522, 23.068], [7.472, 9.881, 20.454], [1.763, 6.268, 24.044], [4.973, 6.255, 21.658], [4.297, 4.408, 14.397], [1.674, 6.297, 20.213], [5.44, 3.075, 15.62], [8.273, 4.324, 15.221], [4.417, 5.679, 17.43], [8.468, 8.134, 22.089], [9.448, 1.02, 23.822], [10.323, 10.372, 16.369], [0.463, 1.141, 20.825], [6.036, 1.021, 23.075], [8.234, 2.769, 24.169], [3.092, 8.02, 24.006], [6.926, 6.274, 22.449], [8.361, 1.09, 18.261], [6.056, 7.841, 16.188], [1.763, 9.765, 24.048], [3.996, 7.978, 22.185], [6.926, 2.771, 22.45], [1.188, 2.927, 20.487], [8.232, 6.264, 24.165], [7.555, 6.422, 20.534], [7.565, 4.827, 18.666], [5.378, 7.717, 19.05], [2.871, 8.014, 20.303], [9.45, 4.52, 23.809], [7.636, 9.901, 15.839], [8.772, 1.144, 16.276], [3.088, 1.018, 23.995], [0.011, 2.762, 23.106], [2.067, 2.728, 18.699], [6.926, 9.772, 22.453], [8.42, 4.473, 22.021], [2.505, 6.297, 22.182], [8.231, 9.766, 24.175], [0.01, 6.267, 23.109], [0.01, 9.766, 23.117], [6.035, 8.022, 23.076], [0.723, 4.515, 24.882], [4.055, 4.516, 22.188], [4.041, 0.983, 22.108], [8.596, 8.228, 19.958], [9.077, 4.985, 20.167], [7.207, 2.854, 18.286], [6.535, 4.966, 16.137], [9.448, 8.02, 23.818], [6.427, 6.49, 17.932], [3.09, 4.522, 23.994], [0.421, 7.872, 17.434], [3.488, 0.632, 20.166], [2.554, 9.764, 22.22], [6.732, 3.214, 14.222], [3.144, 4.655, 20.246], [1.604, 9.172, 16.505], [5.025, 9.656, 21.434], [0.722, 1.02, 24.891], [8.983, 0.996, 20.156], [5.729, 8.727, 12.142], [7.233, 2.437, 20.315], [9.691, 3.051, 19.712], [1.762, 2.767, 24.042], [0.722, 8.014, 24.889], [10.173, 6.81, 20.005], [4.486, 9.503, 19.133], [0.555, 4.743, 20.957], [2.756, 7.534, 15.945], [2.481, 2.738, 22.125], [5.796, 6.302, 13.22], [0.414, 8.1, 14.914], [0.103, 8.974, 12.004], [8.781, 3.206, 16.864], [2.402, 3.56, 14.047], [5.149, 10.034, 14.88], [2.269, 4.013, 16.189], [1.817, 5.413, 14.062], [6.728, 1.825, 16.452], [9.333, 5.934, 15.723], [1.047, 6.116, 16.148], [9.218, 2.33, 14.576], [6.206, 4.265, 12.344], [1.575, 9.904, 20.142], [4.502, 6.546, 15.113], [5.115, 3.145, 17.843], [3.898, 1.863, 14.879], [1.676, 8.503, 13.327], [2.912, 2.956, 12.144], [1.728, 5.596, 18.317], [5.503, 10.086, 17.553], [3.288, 4.185, 18.11], [9.132, 8.203, 16.176]]}, "structure_after_r2SCAN": {"cell_angstrom": [10.5, 10.5, 30.0], "elements": "O O Si O Si Si Si O O O O Si O O O O O O O Si O Si O Si O Si Si O O Si O Si O O O O O Si O O Si O Si Si O O Si O O O O Si Si O O O Si O Si O O O O O O O O Si O Si Si O O O O O Hf O O Hf Hf Hf O O Hf O O O O O Hf O O Hf Hf Hf Hf O O O O O Hf O Hf O O O Hf O O O O O O O Hf Hf Hf Hf Hf O Hf Hf O O O O O O Hf O O Hf O O O Hf O O Hf O O O O O O O U O O O O O Eu O Eu Eu Eu O O Eu O O O U Eu", "tags": "10101110010010010110101010010010010000111011101000000100111001110110001011212111111121122221121212111121122121122222111111212111111121111221111111111111111111111111111", "positions_angstrom": [[3.42, 1.297, 9.973], [4.858, 1.587, 7.577], [5.153, 7.076, 9.379], [4.294, 5.002, 6.656], [9.316, 4.782, 12.268], [9.802, 2.061, 13.454], [5.441, 9.284, 16.226], [9.667, 4.363, 6.06], [8.791, 8.791, 8.203], [8.011, 4.611, 13.198], [9.619, 6.216, 7.723], [8.195, 3.984, 6.681], [4.616, 6.555, 10.838], [8.882, 0.385, 5.109], [7.023, 5.058, 6.325], [9.302, 4.36, 10.71], [2.601, 3.229, 5.844], [0.76, 1.686, 14.049], [7.748, 2.286, 10.386], [2.325, 1.642, 5.945], [2.174, 9.334, 18.062], [7.65, 1.052, 5.955], [3.38, 0.249, 12.577], [9.894, 7.629, 8.46], [5.098, 2.167, 11.824], [5.708, 5.776, 6.912], [1.197, 8.036, 6.184], [-0.224, 3.61, 12.981], [0.794, 8.129, 7.781], [0.125, 5.529, 6.63], [6.083, 8.387, 9.669], [8.999, 10.402, 8.209], [2.305, 1.253, 7.548], [7.312, 7.185, 18.173], [0.942, 1.291, 5.202], [7.701, 0.554, 7.507], [5.988, 5.991, 8.5], [3.509, 1.893, 8.455], [7.243, 10.346, 11.166], [7.924, 7.794, 11.435], [4.767, 7.247, 12.334], [0.524, 9.231, 5.331], [6.735, 8.836, 11.089], [3.674, 1.553, 11.579], [9.928, 6.296, 12.364], [8.339, 3.732, 8.278], [3.307, 0.07, 14.21], [3.242, 3.494, 8.464], [4.696, 9.592, 7.021], [5.389, 7.23, 6.251], [7.774, 2.646, 5.902], [4.857, 0.524, 6.32], [4.173, 8.086, 6.928], [6.773, 4.63, 10.429], [3.883, 7.493, 8.422], [3.593, 0.827, 5.336], [7.994, 3.809, 9.86], [8.966, 9.225, 19.669], [9.524, 7.658, 11.457], [1.544, 5.079, 7.29], [6.196, 0.616, 5.421], [9.271, 1.21, 12.225], [3.378, 7.476, 13.096], [10.081, 7.306, 9.999], [0.556, 6.672, 5.563], [9.339, 0.363, 9.71], [1.952, 9.8, 14.648], [10.387, 0.167, 5.689], [2.803, 8.039, 6.068], [2.924, 4.26, 7.059], [8.4, 0.928, 10.89], [10.269, 0.291, 7.299], [3.985, 2.324, 21.702], [7.454, 0.608, 22.135], [5.056, 4.061, 23.066], [6.485, 9.431, 20.445], [0.781, 5.808, 24.043], [4.009, 5.802, 21.676], [3.862, 4.16, 14.245], [0.76, 5.837, 20.244], [4.888, 2.84, 15.594], [7.708, 4.115, 15.346], [3.642, 5.305, 17.553], [7.472, 7.676, 22.111], [8.466, 0.559, 23.82], [9.729, 10.19, 16.461], [-0.434, 0.671, 20.761], [5.054, 0.561, 23.073], [7.252, 2.309, 24.167], [2.111, 7.559, 24.004], [5.944, 5.814, 22.448], [7.637, 0.739, 18.253], [5.424, 7.609, 16.324], [0.782, 9.305, 24.046], [3.011, 7.534, 22.185], [5.945, 2.31, 22.448], [0.287, 2.45, 20.449], [7.25, 5.803, 24.163], [6.602, 5.978, 20.534], [6.733, 4.387, 18.731], [4.598, 7.429, 19.072], [1.936, 7.5, 20.327], [8.468, 4.06, 23.808], [7.017, 9.663, 15.904], [8.139, 0.898, 16.305], [2.107, 0.557, 23.994], [-0.97, 2.301, 23.104], [1.225, 2.332, 18.646], [5.945, 9.311, 22.451], [7.442, 4.027, 22.033], [1.549, 5.819, 22.199], [7.25, 9.305, 24.173], [-0.971, 5.807, 23.107], [-0.972, 9.305, 23.116], [5.054, 7.561, 23.074], [-0.258, 4.054, 24.88], [3.099, 4.059, 22.221], [3.062, 0.529, 22.131], [7.682, 7.793, 20.047], [8.187, 4.554, 20.235], [6.436, 2.444, 18.329], [5.879, 4.755, 16.197], [8.467, 7.559, 23.816], [5.654, 6.114, 18.048], [2.109, 4.061, 23.992], [-0.026, 7.748, 17.617], [2.598, 0.257, 20.183], [1.589, 9.303, 22.21], [6.281, 3.058, 14.292], [2.285, 4.196, 20.254], [1.025, 9.018, 16.43], [4.068, 9.215, 21.462], [-0.259, 0.559, 24.89], [8.081, 0.543, 20.186], [5.578, 8.638, 12.195], [6.288, 1.959, 20.31], [8.76, 2.621, 19.783], [0.78, 2.306, 24.041], [-0.26, 7.554, 24.888], [9.277, 6.38, 20.076], [3.848, 9.254, 19.171], [-0.337, 4.266, 20.956], [2.183, 7.382, 15.827], [1.51, 2.296, 22.126], [5.509, 6.195, 13.305], [-0.201, 7.884, 15.066], [-0.164, 8.842, 12.098], [8.058, 2.919, 16.932], [1.981, 3.4, 13.976], [4.539, 9.764, 14.945], [1.76, 3.733, 16.113], [1.48, 5.355, 14.051], [6.064, 1.536, 16.43], [8.78, 5.687, 15.876], [0.502, 5.903, 16.235], [8.762, 2.149, 14.678], [5.859, 4.139, 12.309], [0.717, 9.388, 19.915], [4.008, 6.336, 15.079], [4.365, 2.79, 17.793], [3.39, 1.635, 14.8], [1.223, 7.849, 13.428], [2.579, 2.722, 12.136], [0.927, 5.14, 18.344], [4.917, 9.865, 17.648], [2.522, 3.764, 18.156], [8.51, 7.97, 16.386]]}, "run_times": ["melt and quench of 2 cells with the learned potential PET-MAD, 64 runs (167 atoms): 3,577 to 6,317 s each on 4 vCPUs (AMD EPYC, Intel Xeon).", "r²SCAN relaxation in VASP, 128 runs (167 atoms): 1,064 to 16,756 s each on 16 vCPUs (AMD EPYC, Intel Xeon).", "HSE06 single point in VASP, 4 runs (167 atoms): 1,799 to 2,546 s each on 16 vCPUs (AMD EPYC)."]}